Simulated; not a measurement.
{"formula": "Mg2MnRhAs2", "space_group": "Ibam", "property": "magnetic moments under pressure", "method": {"name": "r²SCAN, from cells of slightly less and more volume with the shape and atoms relaxed, at 0 K", "program": "dft", "known_error": "In our tests of r²SCAN on three strongly magnetic metals, the net moment's fall with pressure was within 12% of the measured one in two of them, but three times too small in YFe₂, and in 29 crystals whose d ln m/d ln V was 1 or more, another meta-GGA found no magnetic order in half, and typically differed by a factor of two in the rest."}, "notes": ["The remaining notes are on the crystal's structure and ground state.", "r²SCAN can give a metal moments that are too large, or that the real one lacks, and can choose the wrong order."], "values": {"log_moment_slope_with_log_volume": 0.56, "hydrostatic_bulk_modulus_GPa": 89.1}, "structure": {"cell": {"a": 5.599, "b": 12.639, "c": 5.774}, "sites": [["Mg", "8j", 0.2236, 0.3395, 0], ["Mn", "4a", 0, 0, 0.25], ["Rh", "4b", 0.5, 0, 0.25], ["As", "8j", 0.231, 0.1283, 0]], "relaxed_in": "r²SCAN", "starting_structure": "a calculated one from the Alexandria database"}, "ground_state": {"method": "r²SCAN", "program": "dft", "energy_above_hull_meV_per_atom": 74, "magnetic_order": "antiferromagnetic"}, "notes_on_the_results": {"notes": ["With 2% less and more volume (steps of 0.02 in ln V), and the shape and atoms relaxed, in the same magnetic order, the pressure changes by +1.87 and −1.70 GPa, which is a bulk modulus of 89.1 GPa. Each 1% of volume changes a by 0.34%, b by 0.25% and c by 0.41%.", "The integral of the spin density's size, which is 0.71 μB per atom, changes by −1.14% when squeezed and by +1.09% when stretched, so d ln m/d ln V is 0.56."]}, "run_times": {"this_property": ["r²SCAN relaxation in a fixed cell, 7 runs (24 atoms, 240 k-points, spin-polarised): from 56 s to 6.8 min (both of those: 3 steps) on 16 vCPUs, summing to 26 min."]}}